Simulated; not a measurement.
{"film": "amorphous InGaZnO₄ of low density (4.75 g/cm³)", "defect": "one added H", "series": "Added H atoms in amorphous InGaZnO₄ of low density (4.75 g/cm³), from site to site", "method": "Plane-wave PAW DFT in our DFT code, at the one k-point (¼, ¼, ¼) and at the film's own fixed lattice. r²SCAN found the structures, with the middle of a smooth cutoff at 330 eV in the searches and then at 540 eV. HSE06, DD-PBE0 and HISS are single points at those structures, at 510 eV. DD-PBE0 has 1/ε∞ = 0.337 of exact exchange, by the film's calculated ε∞, and HISS is a double range-separated hybrid. An even number of electrons was relaxed without spin, and then tested for a lower magnetic state in r²SCAN, but in the hybrids only at saddles with a narrow gap. \"HSE06, relaxed\" is no single point, but has each structure converged again in HSE06. At each charge DFT relaxed starting structures about the site, and for a full shell that stayed there a learned potential proposed more. The lowest form at the site was taken, which needn't be the lowest in the cell. Where hops were searched, it then settled, step by step, into any lower minimum that it reaches with its electrons kept, either over less than 0.2 eV or, if that minimum is no hop away, by a way no higher than its lowest hop. Values are for the settled form unless they say otherwise. H was searched throughout one sphere, of radius 3.5 Å about an O, so its forms lie at different places. At +1 it's a hydroxyl. At −1 it was searched as H⁻ on metal, and separately as a hydroxyl beside two electrons that metals trap within 4.2 Å of the H, and a level takes the lower of those in each method unless it says otherwise. That second search mostly began by drawing two metals together as the O between them made way. It had no learned potential, hops or settling, so how fast its form arises is unknown, and charge 0 wasn't started from it. A hop moves an O or H by over 1.5 Å to another site, or changes what an H is bonded to. It keeps any trapped electrons at every minimum and saddle on its way, and in r²SCAN has a barrier back of at least 0.15 eV. Its barrier is r²SCAN's highest saddle over the start, with no zero-point energy or correction for images. Where it has several, those within 0.1 eV of that one were tested too, and some lower ones, as where its prefactor is large. Its rate adds the waiting time over any of them that lengthens the wait by a quarter or more in some method. An untested one may still be the slowest. A rate is along that one way, and counts no time in any minimum but the start. A hop's end may fall further. A single hop may be undone, so these aren't the activation energies of diffusion. Climbing-image nudged elastic bands (NEBs) ran towards the likeliest neighbouring minima. A saddle was sought at each hump, and any that converged was relaxed down both sides, until saddles, or NEBs with no hump, joined the two ends, or a few rounds had run. The lowest hops found are given, with each sort of end in turn. Rates are from harmonic transition-state theory with quantum modes and no thermal expansion, times Skodje and Truhlar's tunnelling factor for a parabolic barrier. A prefactor is one saddle's rate divided by exp(−barrier/kT), so it includes the zero-point energy, which the barrier leaves out. Every method's rate has r²SCAN's prefactor, in which any other mode within 15 cm⁻¹ of zero counts as 15. The modes are the whole cell's, at the lower cutoff. Structures and charges are r²SCAN's. In, Ga and Zn count as bonded to O within 2.65, 2.35 and 2.5 Å, and to H within 2.45, 2.2 and 2.25. A bond to O is broken or made if it passes that by 0.15 Å on both sides. Coordinates are in Å from the O, the vacant site, the H or the middle of two H.", "film's_making": "The film is modelled by 8 cubic, periodic and stoichiometric cells of 168 atoms, with no surface and no hydrogen of their own. A learned potential cooled each from a melt, at 10 K/ps from 1,900 to 700 K, in a swollen box that it then released, which left it less dense, with wider voids. r²SCAN relaxed the cells to zero pressure, though a cube keeps a shear stress of about 1 GPa, and aged them: it put a vacancy (neutral, and +2) or a proton at each O, or a hydride beside each metal atom, relaxed, undid that and relaxed again, and kept any form that was over 0.04 eV lower with no O–O or metal–metal bond. A wider search can still find lower ones. A sputtered or ALD film isn't made so, and its structure may differ.", "known_errors": "At 34 sites r²SCAN's search was repeated with twice the effort and another seed. Of their 50 lowest barriers, 37 stayed within 0.05 eV. The rest moved by a median of 24%, and three several-fold, mostly as the defect began in another form. At the full cutoff and with opposite finite differences, 12 hops' r²SCAN prefactors moved by 0.08 of a decade (root mean square; 20%), but the harmonic approximation itself wasn't tested. Converged again in cells eight times as large, in r²SCAN at the lower cutoff, 61 barriers moved by 0.10 eV (root mean square; 12% of their mean), and most where the defect rearranges the film widely. Nine more had saddles whose filled level lay over r²SCAN's conduction edge or within 0.3 eV of it, and at least four of those ionised. Even with their electrons kept at the defect, the nine fell by 25% on average (17% in HSE06 at those structures), and two by over 75%. At the same structures, 31 r²SCAN barriers differed in VASP by 0.05 eV (root mean square; 6%). Against the RPA at the same structures, 36 barriers of defects with H were on average 12% lower in r²SCAN, and 7 to 8% in HSE06 and DD-PBE0, while HISS's scattered by 12%. For 24 of bare vacancies, the root mean square difference was 5% in HSE06 and DD-PBE0, 10% in r²SCAN and 14% in HISS. ", "lab_check": "We found no measurement of single hops in a film, or of H⁻'s, so only H⁺'s long-range diffusion was tested. For H⁺ in crystalline In₂O₃, HSE06's diffusivity at 450 °C was 6 times the measured one, within our bar of 30 times, but its activation energy was 44% (0.21 eV) too high, which misses our bar of 25%. In amorphous InGaZnO₄, HSE06's diffusivity (a geometric mean of eight cells) was off from four measured ones by a factor of 12 (from the logarithms' root mean square), within the bar of 30, being about 12 times too low at 100 °C and 19 times too high at 400. Its activation energy was 54% (0.44 eV) over the slope through those four, which misses the bar of 25%, and the other methods' were 46 to 68% over. The search was widened after the first comparison, in which HSE06 had a factor of 14 and 61%. The four are from one study, by way of a later paper's figure, of films rich in H whose ratio we took to be 1:1:1, and don't lie on one line: deuterium's slope up to 200 °C is 0.89 eV, and H's from 300 °C is 1.29. In crystalline ZnO, where we set no bar as measured slopes disagree, HSE06's diffusivity at 300 °C was about 85 times two measured ones, which traps may lower. Models of films' anneals and transistors' drift that were built on like calculations have missed their tests against measurements.", "cell": {"atoms": "In24 Ga24 Zn24 O96", "side_Å": 13.98, "film's_density_g/cm³": 4.75}, "site": "cell 8, site 99, an O that was chosen at random, apart from its cell's others", "charges": [{"charge": "+1", "start": {"hydrogen_is": "a hydroxyl", "hydrogen": [{"nearest_O_Å": 0.982, "next_O_Å": 1.8, "between_those_O_Å": 2.74, "nearest_O's_metals": "Ga at 1.96 Å (4 O), In at 2.20 Å (6 O), In at 2.49 Å (6 O)", "Bader_charge_e": 0.63}]}, "search": "33 relaxations at neighbouring places, 26 NEBs and 36 saddles, after pooling with another search in this cell", "hops": [{"hop": "the proton moves to another O", "saddles_on_the_way": 2, "at_the_highest": "a rearrangement on the way", "H_moves_Å": [1.13], "film's_change": {"furthest_move": "O by 1.32 Å", "move_over_0.5_Å": "5 O", "bonds_broken": "2 In–O", "bonds_made": "2 In–O"}, "saddle": {"its_unstable_mode_moves_most": "O", "hydrogen": [{"nearest_O_Å": 0.999, "next_O_Å": 1.78, "between_those_O_Å": 2.74, "nearest_O's_metals": "Ga at 1.90 Å (4 O), Zn at 2.10 Å (4 O), In at 2.40 Å (5 O)", "Bader_charge_e": 0.63}], "moving_O's_metals": "Zn at 1.87 Å (4 O), Zn at 1.93 Å (4 O), In at 2.07 Å (6 O)", "atoms_within_3.5_Å_of_the_moving_O_xyz": "O 0.00 0.00 0.00; Zn 0.74 1.64 -0.49; Zn -1.66 -0.94 -0.32; In 0.97 -1.64 0.81; O -0.31 -0.90 2.58; O 1.47 -2.02 -1.27; O 0.18 2.60 1.17; O -0.93 -2.73 0.08; O 0.48 1.44 -2.53; O -2.55 0.26 -1.48; In 0.52 1.09 2.77; O 2.65 -0.60 1.64; In 1.50 -0.55 -2.74; O -3.08 -0.63 1.22; O 2.69 2.10 -0.05; Ga -2.06 -0.23 2.74", "imaginary_wavenumber_cm⁻¹": 64}, "end": {"hydrogen_is": "a hydroxyl", "hydrogen": [{"nearest_O_Å": 0.987, "next_O_Å": 1.97, "between_those_O_Å": 2.89, "nearest_O's_metals": "Ga at 1.90 Å (4 O), Zn at 2.10 Å (4 O), In at 2.42 Å (5 O)", "Bader_charge_e": 0.62}]}, "end_over_the_start_eV": {"r²SCAN": 0.39, "HSE06": 0.35, "DD-PBE0": 0.38, "HISS": 0.39, "HSE06, relaxed": 0.34}, "barrier_eV": {"r²SCAN": 0.57, "HSE06": 0.55, "DD-PBE0": 0.57, "HISS": 0.58, "HSE06, relaxed": 0.54}, "barrier's_range_across_methods": {"eV": 0.04, "percent_of_their_mean": 8}, "zero-point_change_eV": 0.01, "rates": {"100 °C": {"prefactor_THz": 2.6, "log10_of_the_rate_per_second": {"r²SCAN": 4.8, "HSE06": 5.0, "DD-PBE0": 4.7, "HISS": 4.5, "HSE06, relaxed": 5.1}, "range_in_decades": 0.6, "H's_rate_over_D's": 1.0}, "250 °C": {"prefactor_THz": 2.8, "log10_of_the_rate_per_second": {"r²SCAN": 7.0, "HSE06": 7.1, "DD-PBE0": 6.9, "HISS": 6.8, "HSE06, relaxed": 7.2}, "range_in_decades": 0.4, "H's_rate_over_D's": 1.0}, "400 °C": {"prefactor_THz": 2.8, "log10_of_the_rate_per_second": {"r²SCAN": 8.2, "HSE06": 8.3, "DD-PBE0": 8.2, "HISS": 8.1, "HSE06, relaxed": 8.4}, "range_in_decades": 0.3, "H's_rate_over_D's": 1.0}}}, {"hop": "the proton moves to another O", "saddles_on_the_way": 2, "at_the_highest": "a rearrangement on the way", "H_moves_Å": [3.61], "film's_change": {"furthest_move": "O by 0.96 Å", "move_over_0.5_Å": "4 O and 1 Zn", "bonds_broken": "2 In–O", "bonds_made": "1 In–O"}, "saddle": {"its_unstable_mode_moves_most": "H", "hydrogen": [{"nearest_O_Å": 0.99, "next_O_Å": 1.6, "between_those_O_Å": 2.53, "nearest_O's_metals": "Ga at 1.90 Å (4 O), In at 2.18 Å (5 O)", "Bader_charge_e": 0.59}], "atoms_within_3.5_Å_of_the_moving_H_xyz": "H 0.00 0.00 0.00; O -0.18 0.01 0.97; O 0.55 0.56 -1.39; Zn -1.18 -0.22 -2.00; Ga -1.96 0.68 1.08; In 0.76 1.97 1.03; In 1.69 -1.20 -1.31; O -0.47 -2.02 -1.74; O -2.70 0.16 -0.55; O -1.48 2.46 1.21; O 3.28 -0.10 -0.43; Zn 1.07 2.23 -2.21; O 0.39 3.28 -0.63; O -0.59 -3.16 1.17", "imaginary_wavenumber_cm⁻¹": 77}, "end": {"hydrogen_is": "a hydroxyl", "hydrogen": [{"nearest_O_Å": 0.968, "next_O_Å": 2.07, "between_those_O_Å": 2.7, "nearest_O's_metals": "Zn at 1.99 Å (4 O), Zn at 2.11 Å (4 O), In at 2.24 Å (6 O)", "Bader_charge_e": 0.56}]}, "end_over_the_start_eV": {"r²SCAN": 0.44, "HSE06": 0.37, "DD-PBE0": 0.36, "HISS": 0.34, "HSE06, relaxed": 0.36}, "barrier_eV": {"r²SCAN": 0.73, "HSE06": 0.57, "DD-PBE0": 0.58, "HISS": 0.59, "HSE06, relaxed": 0.56}, "barrier's_range_across_methods": {"eV": 0.16, "percent_of_their_mean": 27}, "zero-point_change_eV": 0.01, "rates": {"100 °C": {"prefactor_THz": 2.8, "log10_of_the_rate_per_second": {"r²SCAN": 2.6, "HSE06": 4.7, "DD-PBE0": 4.6, "HISS": 4.5, "HSE06, relaxed": 4.9}, "range_in_decades": 2.2, "H's_rate_over_D's": 1.1}, "250 °C": {"prefactor_THz": 3.1, "log10_of_the_rate_per_second": {"r²SCAN": 5.5, "HSE06": 7.0, "DD-PBE0": 6.9, "HISS": 6.8, "HSE06, relaxed": 7.1}, "range_in_decades": 1.6, "H's_rate_over_D's": 1.1}, "400 °C": {"prefactor_THz": 3.2, "log10_of_the_rate_per_second": {"r²SCAN": 7.1, "HSE06": 8.2, "DD-PBE0": 8.2, "HISS": 8.1, "HSE06, relaxed": 8.3}, "range_in_decades": 1.2, "H's_rate_over_D's": 1.1}}}, {"hop": "the proton moves to another O", "saddles_on_the_way": 2, "H_moves_Å": [0.99], "film's_change": {"furthest_move": "O by 1.31 Å", "move_over_0.5_Å": "5 O", "bonds_broken": "2 In–O", "bonds_made": "2 In–O and 1 Zn–O"}, "saddle": {"its_unstable_mode_moves_most": "H", "hydrogen": [{"nearest_O_Å": 1.184, "next_O_Å": 1.34, "between_those_O_Å": 2.5, "nearest_O's_metals": "Ga at 1.87 Å (4 O), Ga at 1.94 Å (4 O), Zn at 2.43 Å (4 O)", "Bader_charge_e": 0.63}], "atoms_within_3.5_Å_of_the_moving_H_xyz": "H 0.00 0.00 0.00; O 0.02 -0.42 1.11; O -0.16 0.76 -1.09; Ga 0.20 1.14 2.12; O -0.97 -2.19 -0.70; Zn -2.15 -1.33 0.51; Ga -1.96 1.44 -1.00; O -2.69 0.63 0.47; O 0.45 2.64 1.15; In 0.71 2.77 -0.91; Ga 0.25 -1.96 2.26; O 1.93 -1.56 -1.80; In 1.09 -0.02 -2.96; In 0.99 -3.16 -0.81", "imaginary_wavenumber_cm⁻¹": 1021}, "end": {"hydrogen_is": "a hydroxyl", "hydrogen": [{"nearest_O_Å": 0.977, "next_O_Å": 2.11, "between_those_O_Å": 2.67, "nearest_O's_metals": "Ga at 1.90 Å (4 O), Ga at 1.94 Å (4 O), Zn at 2.42 Å (4 O)", "Bader_charge_e": 0.64}]}, "end_over_the_start_eV": {"r²SCAN": 0.66, "HSE06": 0.67, "DD-PBE0": 0.77, "HISS": 0.85, "HSE06, relaxed": 0.65}, "barrier_eV": {"r²SCAN": 1.0, "HSE06": 1.1, "DD-PBE0": 1.27, "HISS": 1.39, "HSE06, relaxed": 1.08}, "barrier's_range_across_methods": {"eV": 0.39, "percent_of_their_mean": 34}, "zero-point_change_eV": -0.18, "rates": {"100 °C": {"prefactor_THz": 11000.0, "log10_of_the_rate_per_second": {"r²SCAN": 2.5, "HSE06": 1.2, "DD-PBE0": -1.1, "HISS": -2.8, "HSE06, relaxed": 1.4}, "range_in_decades": 5.3, "H's_rate_over_D's": 5.2}, "250 °C": {"prefactor_THz": 2200.0, "log10_of_the_rate_per_second": {"r²SCAN": 5.7, "HSE06": 4.7, "DD-PBE0": 3.1, "HISS": 1.9, "HSE06, relaxed": 4.9}, "range_in_decades": 3.8, "H's_rate_over_D's": 3.1}, "400 °C": {"prefactor_THz": 1000.0, "log10_of_the_rate_per_second": {"r²SCAN": 7.5, "HSE06": 6.8, "DD-PBE0": 5.5, "HISS": 4.6, "HSE06, relaxed": 6.9}, "range_in_decades": 2.9, "H's_rate_over_D's": 2.4}}, "notes": ["Its prefactor is unusually large, as the modes are much softer at the saddle. The harmonic rate may be too high, or another of its saddles may limit it."]}]}, {"charge": "−1", "start": {"hydrogen_is": "H on metal", "hydrogen": [{"nearest_O_Å": 2.246, "its_metals": "Ga at 1.56 Å (3 O), Ga at 2.00 Å (4 O)", "Bader_charge_e": -0.42}]}, "search": "22 relaxations at neighbouring places, 15 NEBs and 13 saddles", "ionising": "It can give electrons to the conduction band, as it becomes a hydroxyl. In r²SCAN the lowest such way found has its top 1.22 eV over the start. That is only an upper bound, and has no rate, since the band lies well over its true edge at this k-point.", "hops": [{"hop": "H moves among the metals", "saddles_on_the_way": 1, "H_moves_Å": [2.38], "film's_change": {"furthest_move": "O by 1.55 Å", "move_over_0.5_Å": "3 O, 1 Ga, 1 Zn and 1 In", "bonds_broken": "2 In–O and 1 Ga–O", "bonds_made": "3 In–O, 1 Ga–O and 1 Zn–O"}, "saddle": {"its_unstable_mode_moves_most": "H", "hydrogen": [{"nearest_O_Å": 2.335, "its_metals": "Ga at 1.70 Å (4 O), Ga at 2.17 Å (4 O)", "Bader_charge_e": -0.47}], "atoms_within_3.5_Å_of_the_moving_H_xyz": "H 0.00 0.00 0.00; Ga 1.17 -0.72 -1.01; Ga 0.46 -1.12 1.81; O 1.00 -2.09 0.27; O 2.03 1.05 -0.97; O -0.17 0.45 2.75; O 0.32 -1.34 -2.62; O -1.18 -1.89 2.16", "imaginary_wavenumber_cm⁻¹": 203}, "end": {"hydrogen_is": "H on metal", "hydrogen": [{"nearest_O_Å": 2.817, "its_metals": "Ga at 1.56 Å (3 O)", "Bader_charge_e": -0.38}]}, "end_over_the_start_eV": {"r²SCAN": -0.07, "HSE06": -0.13, "DD-PBE0": -0.09, "HISS": -0.03, "HSE06, relaxed": -0.12}, "barrier_eV": {"r²SCAN": 0.62, "HSE06": 0.6, "DD-PBE0": 0.64, "HISS": 0.76, "HSE06, relaxed": 0.57}, "barrier's_range_across_methods": {"eV": 0.19, "percent_of_their_mean": 30}, "zero-point_change_eV": -0.07, "rates": {"100 °C": {"prefactor_THz": 99.0, "log10_of_the_rate_per_second": {"r²SCAN": 5.6, "HSE06": 5.9, "DD-PBE0": 5.3, "HISS": 3.7, "HSE06, relaxed": 6.2}, "range_in_decades": 2.6, "H's_rate_over_D's": 1.4}, "250 °C": {"prefactor_THz": 67.0, "log10_of_the_rate_per_second": {"r²SCAN": 7.8, "HSE06": 8.0, "DD-PBE0": 7.6, "HISS": 6.5, "HSE06, relaxed": 8.3}, "range_in_decades": 1.8, "H's_rate_over_D's": 1.3}, "400 °C": {"prefactor_THz": 56.0, "log10_of_the_rate_per_second": {"r²SCAN": 9.1, "HSE06": 9.3, "DD-PBE0": 8.9, "HISS": 8.0, "HSE06, relaxed": 9.4}, "range_in_decades": 1.4, "H's_rate_over_D's": 1.2}}}, {"hop": "from H on metal to a hydroxyl", "saddles_on_the_way": 1, "H_moves_Å": [2.2], "film's_change": {"furthest_move": "O by 1.36 Å", "move_over_0.5_Å": "4 O, 1 Zn and 1 Ga", "bonds_broken": "1 In–O and 1 Ga–O", "bonds_made": "1 Zn–O"}, "saddle": {"its_unstable_mode_moves_most": "H", "hydrogen": [{"nearest_O_Å": 1.242, "next_O_Å": 2.75, "between_those_O_Å": 2.94, "nearest_O's_metals": "Ga at 1.90 Å (4 O), Ga at 1.93 Å (4 O)", "Bader_charge_e": 0.19}], "atoms_within_3.5_Å_of_the_moving_H_xyz": "H 0.00 0.00 0.00; O 0.41 0.28 -1.14; Ga -0.58 -0.90 1.51; Ga 0.28 -1.60 -1.55; O 2.65 -0.33 0.67; Ga 0.73 1.62 -2.44; O -1.37 0.40 2.68; O -0.76 -2.96 -0.83; O 0.71 -1.73 2.64; O -2.20 -1.86 1.66; In 3.06 -0.23 -1.35; Ga 2.29 -1.83 1.67; O 2.06 -1.97 -1.86; Zn 2.63 1.15 1.90", "imaginary_wavenumber_cm⁻¹": 1235}, "end": {"hydrogen_is": "a hydroxyl", "hydrogen": [{"nearest_O_Å": 0.965, "next_O_Å": 2.86, "between_those_O_Å": 2.81, "nearest_O's_metals": "Ga at 1.84 Å (4 O), In at 2.29 Å (5 O)", "Bader_charge_e": 0.58}], "trapped_electrons": {"of_the_highest_filled_level": "Ga with 3 O has 16% (and gains 0.70 e), Ga with 3 O has 13% (and gains 0.57 e)", "closest_of_those_metals": "Ga–Ga at 2.55 Å, against 3.41 in the perfect film"}}, "end_over_the_start_eV": {"r²SCAN": -0.28, "HSE06": -0.47, "DD-PBE0": -0.43, "HISS": -0.4, "HSE06, relaxed": -0.47}, "barrier_eV": {"r²SCAN": 0.86, "HSE06": 0.91, "DD-PBE0": 1.03, "HISS": 1.14, "HSE06, relaxed": 0.91}, "barrier's_range_across_methods": {"eV": 0.27, "percent_of_their_mean": 28}, "zero-point_change_eV": -0.11, "rates": {"100 °C": {"prefactor_THz": 3400.0, "log10_of_the_rate_per_second": {"HSE06": 3.3, "DD-PBE0": 1.6, "HISS": 0.2, "HSE06, relaxed": 3.3}, "range_in_decades": 3.1, "H's_rate_over_D's": 4.3}, "250 °C": {"prefactor_THz": 940.0, "log10_of_the_rate_per_second": {"HSE06": 6.2, "DD-PBE0": 5.0, "HISS": 4.0, "HSE06, relaxed": 6.2}, "range_in_decades": 2.2, "H's_rate_over_D's": 2.4}, "400 °C": {"prefactor_THz": 570.0, "log10_of_the_rate_per_second": {"HSE06": 7.9, "DD-PBE0": 7.0, "HISS": 6.2, "HSE06, relaxed": 8.0}, "range_in_decades": 1.7, "H's_rate_over_D's": 1.9}}, "notes": ["At the saddle, in r²SCAN, the highest filled level lies over the conduction edge or within 0.3 eV of it, so in a larger cell the band may take its electrons."]}]}], "note_on_the_runs": "A run of rough relaxations has up to four, with the time of all and the steps of the longest.", "run_times": ["rough r²SCAN relaxations of a search, in our DFT code, 15 runs (169 atoms): 131 to 680 s each on 8 vCPUs (AMD EPYC).", "rough r²SCAN bands, with their saddles and descents, in our DFT code, 41 runs (169 atoms): 228 to 3,416 s each on 8 vCPUs (AMD EPYC, Intel Xeon).", "a rough r²SCAN saddle and its descents, in our DFT code, 2 runs (169 atoms): 461 to 465 s each on 4 vCPUs (Intel Xeon).", "r²SCAN saddle search and single point, in our DFT code, 6 runs (169 atoms): 371 to 642 s each on 8 vCPUs (AMD EPYC, AMD EPYC 9755).", "single points in HSE06, DD-PBE0, HISS, with the search for lower states, in our DFT code (169 atoms): 55 s on one H100.", "HSE06 saddle search and single point, in our DFT code (169 atoms): 36 s on one H100.", "r²SCAN relaxation and single point, in our DFT code, 5 runs (169 atoms): 252 to 376 s each on 8 vCPUs (AMD EPYC).", "single points in HSE06, DD-PBE0, HISS, with the search for lower states, in our DFT code, 9 runs (169 atoms): 45 to 118 s each on one H200.", "HSE06 relaxation and single point, in our DFT code, 5 runs (169 atoms): 25 to 32 s each on one H200.", "the whole cell's rough r²SCAN force constants, by finite differences, in our DFT code, 6 runs (169 atoms): 189 to 239 s each on one H200.", "the whole cell's rough r²SCAN force constants, by finite differences, in our DFT code, 2 runs (169 atoms): 217 to 242 s each on one H100.", "HSE06 saddle search and single point, in our DFT code, 4 runs (169 atoms): 35 to 67 s each on one H200.", "single points in r²SCAN, HSE06, DD-PBE0, HISS, with the search for lower states, in our DFT code, 2 runs (169 atoms): 45 to 67 s each on one H100."]}